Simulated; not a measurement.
{"material": "amorphous SiO₂/largely crystalline HfO₂ with an oxide layer of 50% Ba and 50% Ga", "family": "dipole layers between amorphous silica and largely crystalline hafnia", "design": {"dopant": "Ga", "codopant": "Ba", "share": 50}, "added_cations_1e14_per_cm2": {"Ba": 3.63, "Ga": 3.63}, "method": "Learned potentials made this structure. NEP89 quenched the two films, and PET-MAD relaxed them, and then, with every mass set to 25 u, melted the middle of the stack at 5000 K, held it at 3200 K for 4.5 ps, cooled it to 1400 K in 9 ps and then to 100 K, and relaxed it. r²SCAN at 500 eV (PAW, Γ point, dipole correction) then relaxed it for up to 12 steps, towards 0.12 eV/Å. Atoms tagged 0 stayed where the potentials put them, and those tagged 2 moved as one body. The undoped stacks' and crystalline oxides' values were calculated beforehand in the DFT code, with the same PAW files. A threshold shift is the vacuum step of a blank, which is the same stack with a layer of HfO₂, less this stack's.", "check_against_measurements": "This method missed its check: for six elements, differences between mean shifts were 0.32 V off, where 0.25 was allowed and predicting no change gives 0.44. That supports a large change's direction, and not its size. The other quantities are unchecked. No measured shift was compared for Ba. No measured shift was compared for Ga.", "limits": "There is no silicon channel, gate metal or fixed charge, and the layer was put at the interface by hand. The potentials have no explicit long-range electrostatics. PET-MAD's energies favour large dipoles more than r²SCAN's do, so it probably exaggerates differences between layers. The slab's free faces can set its gap. The melt's height is fixed by an assumed volume for each oxide, which the added thickness mostly repeats.", "note": "This is one small glass. Its step scatters from glass to glass by 0.6 to 1.2 V, depending on the layer, so only the mean of many is a prediction. A state's shares are as the DFT code divides it among the atoms, and another division would give other shares.", "zero_of_the_shifts": "The blank only adds HfO₂ to HfO₂, which should shift nothing, yet its vacuum step lies 0.26 ± 0.05 V from that of the stack with no layer, for an unknown cause. So the zero of these shifts is unsure by about that much, and those from the blank were mostly more negative than the measured ones.", "threshold_shift_of_all_cells_V": {"mean": -0.695, "standard_error": 0.082, "cells": 128, "mean_from_the_stack_with_no_layer": -0.43}, "r2SCAN": {"vacuum_step_hafnia_less_silica_eV": -1.448, "slab_gap_eV": 4.389, "highest_filled_state_shares": {"Si": 0.0, "O": 0.95, "Hf": 0.05, "Ga": 0.0, "Ba": 0.0}, "lowest_empty_state_shares": {"Si": 0.03, "O": 0.53, "Hf": 0.26, "Ga": 0.04, "Ba": 0.14}, "threshold_shift_V": -0.856, "largest_force_left_eV_per_angstrom": 0.072, "dopants": {"Ba": {"effective_coordination_number": 6.14, "oxygen_bond_angstrom": 2.771, "share_of_its_oxygens_on_Si": 0.5, "share_of_its_oxygens_on_Hf": 0.46}, "Ga": {"effective_coordination_number": 3.92, "oxygen_bond_angstrom": 1.848, "share_of_its_oxygens_on_Si": 0.57, "share_of_its_oxygens_on_Hf": 0.43}}, "Si_O_Si_bridges": 43, "oxygens_on_one_Si": 10, "O_O_bonds": 0}, "structure_from_the_learned_potentials": {"cell_angstrom": [10.5, 10.5, 29.0], "elements": "Si O Si Si Si O O Si O O Si O O O O O Si O Si O O O O Si O Si Si O O O O Si O O O Si Si Si O O O Si Si Si Si O Si O O O O O O Si O O Si O O O O O O O O O Si O O Si O O Hf Hf O O O O Hf O Hf O O O O O O O Hf O O O O Hf Hf O O O Hf Hf O O Hf Hf O O O Hf O O O O O O O Hf Hf O Hf O O O O O O O O Hf O Hf O Hf Hf O O Hf O Hf O Hf O Hf Hf O O O Ga O Ga Ba Ga O O Ba Ba O O Ba O O O Ga", "tags": "000101000001100001110101011000110100001110110110101011000011010011101011212221211122111211212222122122212211221122212211112211121211211221221111111111111111111111", "positions_angstrom": [[4.517, 4.554, 6.111], [3.075, 4.313, 6.804], [4.161, 9.939, 6.128], [8.89, 9.16, 12.718], [8.043, 7.101, 6.194], [4.141, 0.334, 10.154], [4.951, 3.144, 5.455], [3.866, 0.668, 8.609], [1.1, 3.578, 8.471], [8.564, 9.489, 8.56], [5.426, 1.963, 6.472], [3.036, 8.725, 11.782], [2.187, 3.361, 11.313], [9.339, 2.092, 8.199], [1.422, 2.11, 6.364], [8.844, 5.83, 5.597], [1.598, 0.598, 6.944], [7.492, 10.057, 12.961], [6.432, 0.371, 11.957], [9.26, 9.389, 11.158], [9.036, 8.365, 6.256], [4.946, 4.272, 12.425], [6.899, 2.22, 7.037], [0.701, 9.371, 14.735], [2.257, 0.732, 8.423], [6.677, 6.626, 10.848], [8.925, 5.923, 12.685], [7.51, 6.721, 7.691], [4.508, 1.939, 7.825], [8.569, 0.456, 6.302], [3.222, 6.398, 13.04], [2.894, 8.029, 13.26], [5.689, 4.797, 7.218], [5.717, 2.772, 14.619], [2.621, 10.382, 5.909], [6.006, 6.187, 7.99], [9.541, 4.578, 6.313], [8.461, 1.982, 6.818], [7.138, 8.102, 10.375], [5.875, 5.994, 9.592], [10.468, 5.597, 12.325], [9.264, 9.726, 7.092], [5.131, 2.819, 13.134], [4.745, 5.75, 13.026], [1.624, 3.633, 6.918], [5.006, 10.2, 12.384], [3.578, 10.24, 11.555], [5.227, 0.574, 5.657], [7.928, 5.764, 11.381], [0.638, 4.596, 6.054], [3.584, 2.297, 13.373], [5.017, 7.252, 7.269], [2.332, 0.668, 12.001], [8.032, 9.412, 10.059], [9.304, 4.631, 7.946], [4.519, 5.859, 5.12], [5.155, 7.275, 5.643], [0.322, 10.137, 7.137], [8.693, 7.577, 13.049], [7.055, 0.16, 10.475], [6.736, 7.377, 5.259], [5.228, 5.741, 14.576], [4.384, 8.617, 5.222], [4.37, 9.854, 7.768], [1.346, 8.151, 13.828], [9.803, 3.496, 10.407], [2.188, 2.235, 12.467], [8.979, 3.137, 5.796], [5.644, 6.786, 12.129], [10.008, 3.449, 8.831], [6.147, 1.942, 12.204], [8.472, 4.937, 13.872], [3.723, 2.994, 22.36], [1.953, 6.581, 19.725], [8.966, 1.584, 21.874], [3.725, 1.622, 23.834], [1.976, 4.112, 22.058], [3.737, 0.218, 20.088], [0.224, 2.998, 22.355], [7.208, 2.734, 20.188], [5.474, 1.392, 19.726], [1.934, 5.235, 18.099], [5.471, 1.584, 21.874], [3.721, 6.882, 23.805], [5.278, 10.488, 18.073], [0.253, 8.006, 20.155], [7.269, 0.271, 19.722], [1.978, 9.369, 22.046], [5.478, 6.578, 19.734], [5.437, 2.702, 18.217], [7.223, 4.443, 23.878], [0.206, 5.479, 19.938], [3.72, 4.44, 23.88], [0.226, 8.252, 22.326], [5.471, 5.59, 23.444], [8.972, 4.109, 22.063], [7.526, 9.449, 16.455], [3.729, 9.678, 23.864], [8.976, 0.328, 23.452], [0.37, 9.342, 18.541], [5.471, 4.11, 22.068], [0.225, 4.442, 23.873], [7.226, 8.249, 22.33], [3.718, 4.037, 18.461], [0.222, 6.882, 23.798], [5.469, 6.837, 21.852], [3.712, 2.749, 20.166], [8.948, 6.63, 19.751], [5.48, 9.367, 22.049], [1.975, 6.842, 21.848], [0.338, 0.196, 20.052], [5.488, 5.215, 18.19], [7.22, 1.624, 23.835], [0.227, 9.68, 23.864], [0.225, 1.623, 23.825], [9.082, 1.355, 19.66], [3.727, 8.25, 22.328], [7.22, 6.882, 23.806], [7.211, 4.037, 18.551], [2.072, 7.968, 18.23], [8.975, 2.76, 18.206], [7.246, 4.097, 16.411], [8.967, 6.839, 21.849], [7.23, 9.679, 23.869], [7.213, 5.48, 20.034], [3.695, 5.486, 19.937], [9.441, 0.177, 17.989], [1.975, 5.59, 23.437], [9.003, 8.113, 18.295], [7.22, 2.996, 22.361], [0.236, 2.75, 20.135], [7.02, 9.284, 18.408], [8.973, 5.59, 23.439], [8.914, 5.287, 18.213], [7.189, 8.008, 20.13], [5.478, 0.328, 23.453], [1.979, 1.586, 21.872], [0.169, 4.076, 18.423], [8.976, 9.367, 22.047], [1.979, 0.328, 23.45], [5.388, 7.995, 18.221], [2.006, 1.413, 19.739], [3.708, 9.249, 18.703], [8.156, 6.787, 15.765], [3.83, 4.02, 16.368], [0.159, 8.665, 16.14], [8.903, 8.226, 16.428], [1.412, 0.229, 15.108], [8.698, 5.065, 15.732], [1.946, 5.763, 15.572], [5.547, 4.27, 15.72], [2.11, 10.485, 18.133], [1.968, 2.703, 18.15], [6.177, 8.241, 14.658], [3.58, 1.302, 15.982], [3.762, 8.601, 14.456], [9.842, 9.791, 13.865], [9.648, 1.757, 15.55], [0.789, 2.64, 13.227], [10.342, 4.297, 16.245], [3.733, 7.974, 20.242], [0.469, 3.942, 11.723]]}, "structure_after_r2SCAN": {"cell_angstrom": [10.5, 10.5, 29.0], "elements": "Si O Si Si Si O O Si O O Si O O O O O Si O Si O O O O Si O Si Si O O O O Si O O O Si Si Si O O O Si Si Si Si O Si O O O O O O Si O O Si O O O O O O O O O Si O O Si O O Hf Hf O O O O Hf O Hf O O O O O O O Hf O O O O Hf Hf O O O Hf Hf O O Hf Hf O O O Hf O O O O O O O Hf Hf O Hf O O O O O O O O Hf O Hf O Hf Hf O O Hf O Hf O Hf O Hf Hf O O O Ga O Ga Ba Ga O O Ba Ba O O Ba O O O Ga", "tags": "000101000001100001110101011000110100001110110110101011000011010011101011212221211122111211212222122122212211221122212211112211121211211221221111111111111111111111", "positions_angstrom": [[4.517, 4.554, 6.111], [3.075, 4.313, 6.804], [4.161, 9.939, 6.128], [9.004, 9.392, 12.671], [8.043, 7.101, 6.194], [4.202, 0.446, 10.147], [4.951, 3.144, 5.455], [3.866, 0.668, 8.609], [1.1, 3.578, 8.471], [8.564, 9.489, 8.56], [5.426, 1.963, 6.472], [3.135, 8.924, 11.778], [2.268, 3.554, 11.256], [9.339, 2.092, 8.199], [1.422, 2.11, 6.364], [8.844, 5.83, 5.597], [1.598, 0.598, 6.944], [7.593, 10.265, 12.927], [6.521, 0.585, 11.946], [9.331, 9.611, 11.103], [9.036, 8.365, 6.256], [5.065, 4.519, 12.407], [6.899, 2.22, 7.037], [0.847, 9.708, 14.655], [2.257, 0.732, 8.423], [6.714, 6.795, 10.822], [9.036, 6.158, 12.603], [7.51, 6.721, 7.691], [4.508, 1.939, 7.825], [8.569, 0.456, 6.302], [3.301, 6.598, 13.033], [3.0, 8.234, 13.247], [5.689, 4.797, 7.218], [5.824, 3.064, 14.615], [2.621, 10.382, 5.909], [6.006, 6.187, 7.99], [9.541, 4.578, 6.313], [8.461, 1.982, 6.818], [7.16, 8.274, 10.376], [5.909, 6.089, 9.604], [10.546, 5.806, 12.149], [9.264, 9.726, 7.092], [5.248, 3.072, 13.12], [4.842, 5.999, 13.003], [1.624, 3.633, 6.918], [5.096, 10.433, 12.403], [3.667, 10.437, 11.579], [5.227, 0.574, 5.657], [7.97, 5.948, 11.367], [0.638, 4.596, 6.054], [3.694, 2.568, 13.343], [5.017, 7.252, 7.269], [2.444, 0.892, 12.016], [8.063, 9.568, 10.059], [9.304, 4.631, 7.946], [4.519, 5.859, 5.12], [5.155, 7.275, 5.643], [0.322, 10.137, 7.137], [8.833, 7.805, 12.97], [7.102, 0.341, 10.451], [6.736, 7.377, 5.259], [5.401, 6.033, 14.522], [4.384, 8.617, 5.222], [4.37, 9.854, 7.768], [1.455, 8.426, 13.805], [9.84, 3.525, 10.413], [2.29, 2.468, 12.446], [8.979, 3.137, 5.796], [5.692, 7.038, 12.086], [10.008, 3.449, 8.831], [6.262, 2.16, 12.217], [8.653, 5.216, 13.85], [3.934, 3.51, 22.301], [2.152, 7.076, 19.676], [9.177, 2.1, 21.816], [3.936, 2.138, 23.775], [2.186, 4.628, 21.999], [3.937, 0.715, 20.022], [0.435, 3.514, 22.296], [7.418, 3.23, 20.14], [5.681, 1.881, 19.673], [2.134, 5.709, 18.075], [5.682, 2.1, 21.815], [3.931, 7.398, 23.746], [5.493, 10.984, 18.024], [0.456, 8.507, 20.1], [7.469, 0.768, 19.671], [2.189, 9.885, 21.987], [5.686, 7.087, 19.669], [5.65, 3.197, 18.181], [7.434, 4.959, 23.82], [0.402, 5.974, 19.886], [3.93, 4.956, 23.821], [0.437, 8.768, 22.267], [5.682, 6.106, 23.385], [9.182, 4.625, 22.004], [7.723, 9.858, 16.368], [3.94, 10.194, 23.805], [9.187, 0.844, 23.393], [0.559, 9.822, 18.487], [5.682, 4.626, 22.009], [0.436, 4.959, 23.814], [7.437, 8.765, 22.271], [3.926, 4.533, 18.432], [0.433, 7.398, 23.739], [5.68, 7.353, 21.793], [3.912, 3.252, 20.111], [9.148, 7.111, 19.7], [5.691, 9.883, 21.99], [2.186, 7.358, 21.789], [0.532, 0.693, 19.99], [5.693, 5.711, 18.138], [7.431, 2.14, 23.777], [0.438, 10.196, 23.805], [0.436, 2.139, 23.766], [9.271, 1.841, 19.621], [3.938, 8.766, 22.269], [7.431, 7.399, 23.748], [7.412, 4.522, 18.508], [2.274, 8.455, 18.182], [9.171, 3.225, 18.163], [7.433, 4.49, 16.368], [9.178, 7.355, 21.79], [7.441, 10.195, 23.81], [7.414, 5.98, 19.984], [3.904, 5.997, 19.887], [9.581, 0.626, 17.952], [2.186, 6.106, 23.378], [9.211, 8.562, 18.234], [7.431, 3.512, 22.302], [0.444, 3.248, 20.082], [7.234, 9.788, 18.338], [9.184, 6.106, 23.38], [9.114, 5.758, 18.16], [7.393, 8.52, 20.057], [5.689, 0.844, 23.394], [2.19, 2.102, 21.814], [0.365, 4.548, 18.385], [9.186, 9.883, 21.988], [2.189, 0.844, 23.391], [5.6, 8.488, 18.139], [2.202, 1.9, 19.688], [3.914, 9.741, 18.643], [8.376, 7.172, 15.704], [4.013, 4.443, 16.344], [0.344, 9.091, 16.111], [9.09, 8.626, 16.376], [1.574, 0.573, 14.964], [8.897, 5.449, 15.685], [2.126, 6.182, 15.575], [5.731, 4.596, 15.68], [2.294, 10.973, 18.08], [2.169, 3.178, 18.093], [6.311, 8.515, 14.674], [3.615, 1.778, 15.99], [3.876, 8.756, 14.456], [9.965, 10.056, 13.791], [9.756, 2.124, 15.524], [0.894, 2.882, 13.204], [10.539, 4.698, 16.212], [3.953, 8.485, 20.18], [0.536, 4.115, 11.651]]}, "run_times": ["melt and quench of 2 cells with the learned potential PET-MAD, 64 runs (162 atoms): 2,363 to 5,085 s each on 4 vCPUs (AMD EPYC, Intel Xeon).", "r²SCAN relaxation, 128 runs (162 atoms): 105 to 721 s each on 16 vCPUs (AMD EPYC, Intel Xeon).", "HSE06 single point, 4 runs (162 atoms): 420 to 1,134 s each on 16 vCPUs (AMD EPYC, Intel Xeon)."]}